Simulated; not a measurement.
{"formula": "YFe2B2C", "space_group": "I4/mmm", "property": "magnetic ground state among collinear orders", "method": {"name": "r²SCAN", "program": "dft", "known_error": "On metals of V to Ni other than oxides and halides in our tests, it told rightly whether a magnet has a net moment or is an antiferromagnet in 82 of 96, made strong magnets' net moments 14% too large on average, and gave moments to 13 of 22 that have no magnetic order. Its competing phases and elements may have used any of our builds. Put on one zero, their energies agreed within 0.13 meV per atom in nine of ten, but about one magnetic run in fifty ended in another state."}, "notes": ["The moments are spins alone, and a site's is that within a sphere whose radius is about 0.4 of its atom's shortest bond.", "r²SCAN puts the magnetic metals Cr, Fe and Co too low in energy beside many of their compounds, so one that has been made can seem unstable, most of all where that element is among its competing phases.", "Plain r²SCAN's moments in the antiferromagnetic metals that we tested were about right where the measured ones are large, but 1 to 2 μB too high where those are about 2 μB or less. Plain r²SCAN also gives moments, small or large, to many metals that have no magnetic order."], "caution": "Some of these results are doubtful; see the notes after them.", "values": {"magnetic_order": "antiferromagnetic", "kind_of_order_is_decided_in_this_method": true, "net_moment_μB_per_formula_unit": 0.0, "site_moments_μB": {"Fe": [2.37, -2.37], "B": [0.05, -0.05]}, "list_of_orders": [{"order": "the ground state's order (spins opposed in none of the Fe–Fe pairs at 2.47 Å and all at 5.59 Å)", "energy_meV_per_magnetic_atom": -50}, {"order": "spins opposed in none of the Fe–Fe pairs at 2.47 Å and half at 5.59 Å", "energy_meV_per_magnetic_atom": -33}, {"order": "parallel spins", "energy_meV_per_magnetic_atom": 0}, {"order": "spins opposed in 1/4 of the Fe–Fe pairs at 2.47 Å and none at 5.59 Å", "energy_meV_per_magnetic_atom": 4.0}, {"order": "spins opposed in all of the Fe–Fe pairs at 2.47 Å and none at 5.59 Å", "energy_meV_per_magnetic_atom": 263}]}, "structure": {"cell": {"a": 3.489, "c": 11.201}, "sites": [["Y", "2a", 0, 0, 0], ["Fe", "4d", 0, 0.5, 0.25], ["B", "4e", 0, 0, 0.3688], ["C", "2b", 0, 0, 0.5]], "relaxed_in": "r²SCAN", "starting_structure": "a calculated one from the Alexandria database"}, "ground_state": {"method": "r²SCAN", "program": "dft", "energy_above_hull_meV_per_atom": 60}, "notes_on_the_results": {"notes": ["By their coarse meshes of k-points, the list's energies can be several meV off.", "Spins are parallel out to 5.52 Å, and opposed in all of the Fe–Fe pairs at 5.60 Å and in all at 6.12 Å. The spins form alternating (001) layers, 5.6 Å apart.", "This is the lowest state found from 16 collinear starts. The list's distances and energies, per Fe, are from rougher runs with fewer k-points, on the structure relaxed from parallel spins. With the two compared states relaxed and with the full k-points, this state lies 50 meV per Fe below parallel spins. The list leaves out further states, from +60 up."]}}